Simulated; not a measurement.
{"formula": "Rh4Zn3Ge", "space_group": "I4/mmm", "property": "orbital make-up of the electronic states", "method": {"name": "r²SCAN, with Löwdin's projections of the states", "program": "our DFT code", "known_error": "In our tests on 61 crystals, our DFT code and VASP agreed within 0.05 eV on a centre and 1 point on a share nine times in ten, but another choice of orbitals often changes a share by 10 to 60% of itself, and typically moves a centre by 0.1 eV, or by 0.3 for an early metal's d and 0.7 for a metal's p."}, "notes": ["Our DFT code projects the states on free atoms' orbitals, made orthogonal by Löwdin's method, and our own script averages over energy, so counts and shares are approximate.", "A shell's centre is the mean energy of the middle 80% of its filled states, over all its element's atoms, and its marks are the means around their 10% and 90% points. Its count includes its share of the bonds, so a formally empty shell has one too.", "In our tests against measurement (in arXiv:1505.05245 and arXiv:2007.11150), r²SCAN put the d states of Zn and Cd 1.6 to 3.2 eV too high.", "Energies are from the Fermi level, and states are counted down to −12 eV, or −17 for Zn 3d, Ge 4s and Ge 4p. A shell may have gaps between its marks, so its centre is a mean and needn't be a level. Weight in a distant band can pull a mark far out, and the centre too.", "Densities of states are of both spins, and are converged to about 5%, except beside narrow peaks and in dips. Those at the Fermi level are averaged over about 0.1 eV, so beside a steep edge they take in its tail.", "The rest of the states lies in shells that aren't named, such as most elements' outer s, or in no orbital, as between the atoms. Most metals' empty p shells aren't projected on, so their neighbours' counts and shares take in part of that weight."], "structure": {"cell": {"a": 4.222, "c": 11.953}, "sites": [["Rh", "8g", 0, 0.5, 0.1219], ["Zn", "2a", 0, 0, 0], ["Zn", "4e", 0, 0, 0.2467], ["Ge", "2b", 0, 0, 0.5]], "relaxed_in": "r²SCAN", "starting_structure": "a calculated one from the Alexandria database"}, "values": {"filled_shells": {"Rh 4d": {"electrons_per_atom": 8.6, "centre_eV": -2.42, "lower_mark_eV": -5.3, "upper_mark_eV": -0.8}, "Zn 3d": {"electrons_per_atom": 10.0, "centre_eV": -7.06, "lower_mark_eV": -7.4, "upper_mark_eV": -6.1}, "Ge 4s": {"electrons_per_atom": 1.4, "centre_eV": -9.81, "lower_mark_eV": -11.0, "upper_mark_eV": -4.7}, "Ge 4p": {"electrons_per_atom": 2.9, "centre_eV": -4.61, "lower_mark_eV": -7.3, "upper_mark_eV": -1.6}}, "states_at_the_fermi_level_per_eV_per_atom": 0.28, "mean_states_per_eV_per_atom_in_ranges_from_the_fermi_level": {"−1.5 to 0 eV": 0.99, "−0.3 to 0 eV": 0.32, "0 to 0.3 eV": 0.26, "0 to 1.5 eV": 0.3}, "shares_at_the_fermi_level_percent": {"Rh 4d": 75, "Ge 4p": 6, "Zn 3d": 2, "Ge 4s": 1, "the rest": 16}, "states_at_the_fermi_level_per_eV_per_atom_of_its_element": {"Rh 4d": 0.42, "Zn 3d": 0.013, "Ge 4s": 0.03, "Ge 4p": 0.14}}, "ground_state": {"method": "r²SCAN", "program": "our DFT code", "energy_above_hull_meV_per_atom": 8, "magnetic_order": "none"}, "notes_on_the_results": {"notes": ["Within 1.5 eV of the Fermi level the density of states, per eV and atom and averaged over about 0.1 eV, is highest (1.61) at −0.95 eV. It stays above half of that from −2.53 to −0.68 eV, which reaches beyond those 1.5 eV. Within 1.5 eV of the Fermi level it is lowest (0.15) at +0.50 eV.", "The remaining notes are on the crystal's structure and ground state.", "The crystal lies 8 meV per atom above another structure of this formula, one built by analogy with a form of Rh₄Zn₃In, in space group R-3m."]}, "run_times": {"this_property": ["Our DFT code, r²SCAN single point with density of states (8 atoms, 9×9×9 k-mesh, 17×17×17 k-mesh for the density of states): 23 s on 16 vCPUs (Intel Xeon)."]}}